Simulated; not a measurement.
{"material": "CuTe on GaN(10-10)", "family": "contacts to nitride semiconductors", "design": {"semiconductor": "GaN", "face": "(10-10)", "contact": "CuTe"}, "name": "CuTe on GaN(10-10)", "semiconductor": "GaN", "semiconductor_face": "(10-10)", "contact": "CuTe", "contact_structure": "relaxed from COD 1526237", "contact_space_group": "Pmmn", "spin": "none, so any magnetic order is left out", "terminating_element": null, "segregated_element": null, "method": "Periodic cells of alternating semiconductor and contact, each with two interfaces and its own orientation of the contact, which takes the strain. The learned potential PET-MAD chose each cell's endings and arrangement. Our DFT code then relaxed all but the semiconductor's middle in r²SCAN (PAW, 480 eV). A barrier joins r²SCAN's Fermi level to the bulk's HSE06 band edges through the electrostatic potential in that middle, with spin–orbit coupling in the valence edge. It and the interface energy are means of the cell's two interfaces. The interface energy is against the bulk semiconductor and the strained contact, whose strain energy is the learned potential's, at the chemical potentials given, which are in the middle of any range that is left free, and against the pure element for any added atoms. That with no reservoir has each cell at the potentials that favour it least, of those that the two crystals allow. A relaxation has settled once its forces are under 0.12 eV/Å and the next step promises under 0.03 eV, or once they are under 0.35 eV/Å and two steps have gained under 0.03 eV.", "check_against_measurements": {"summary": "This method failed its comparison with measurements on such contacts. Against published electron barriers of 13 contacts on GaN and AlN, it was 1.16 eV off (root mean square), though studies of n-type and p-type layers differ by more than that among themselves. Within one study, the difference between two contacts was 1.00 eV off, which is worse than the 0.42 eV of predicting none. AlGaN₂, BN, most compounds and interface energies are unchecked. That comparison came before the search was made to favour stoichiometric faces, and a rerun of most of its cases was still worse than predicting none. The calculated gaps of GaN and AlN are 3.15 and 5.61 eV, against a measured 3.43 (Liu et al., MRS Proceedings) and 6.02 (Physical Review B 82, 075208, 2010). So these values are this method's, and aren't known to be a real contact's.", "properties": {}}, "notes": ["with one cell, the barrier is that of the arrangement found, and another search could give a different one", "every interface is clean and at 0 K; the search lets the outer 3 to 4 Å of each crystal mix, which for a reactive metal can take up most or all of the contact, as that may be only 11 Å thick", "the search is short and can miss the lowest arrangement, and the barriers have no image lowering or band bending", "the k-mesh is shifted to leave out the zone's centre, so states at a band's very edge aren't sampled; a negative barrier means that the Fermi level lies in the band, and its size is rough", "VASP supplied the band edges' small steps from the k-mesh to the true extrema, and the spin–orbit shift", "in choosing the cells, any more or less N than a stoichiometric face has was priced at whichever end of the semiconductor's range of chemical potentials favours it least"], "caution": "Some of these results are doubtful; see the notes after them.", "electron_barrier_eV": 1.17, "hole_barrier_eV": 1.98, "hse06_band_gap_eV": 3.15, "interface_energy_J_per_m2": 1.61, "interface_energy_with_no_reservoir_J_per_m2": 1.66, "values_are": "means over the cells", "cells_without_a_result": 0, "barrier_standard_error_eV": 0.27, "barrier_standard_error_is": "from the 0.27 eV by which such a contact's cells usually scatter", "chemical_potentials_against_the_elements_eV": {"Ga": -0.65, "N": -0.65, "Cu": -0.08, "Te": -0.08}, "cells": [{"contact_face": "(001)", "contact_strains_percent": [1.6, 0.4], "area_angstrom2": 66.2, "formula": "Cu19Ga64N64Te24", "electron_barrier_eV": 1.17, "hole_barrier_eV": 1.98, "interface_energy_J_per_m2": 1.61, "rough_electron_barriers_at_the_semiconductors_upper_and_lower_faces_from_the_field_in_its_middle_eV": [1.05, 1.29], "k_mesh": [6, 2, 1], "largest_force_eV_per_angstrom": 0.089, "relaxation_settled": true, "thickest_mixed_layer_angstrom": 0.0, "contact_atoms": 43, "contact_atoms_over_3.6_angstrom_from_the_semiconductors": 27, "structure_from_the_learned_potential": {"lattice_angstrom": [[0.0, 5.194, 0.0], [-12.754, 0.0, 0.0], [5.384, 2.533, 39.139]], "species": ["Te", "Te", "Te", "Te", "Te", "Te", "Te", "Cu", "Cu", "Cu", "Cu", "N", "N", "Ga", "Ga", "Ga", "Ga", "N", "N", "Ga", "Ga", "Ga", "N", "N", "N", "N", "Ga", "Ga", "Ga", "N", "Ga", "N", "N", "Ga", "N", "N", "N", "N", "N", "Ga", "Ga", "Ga", "Ga", "Ga", "N", "Ga", "N", "Ga", "N", "Ga", "N", "Ga", "N", "Ga", "N", "Ga", "N", "Ga", "N", "Ga", "N", "Ga", "N", "Ga", "N", "Ga", "N", "Ga", "N", "Ga", "N", "Ga", "N", "Ga", "N", "Ga", "N", "Ga", "N", "Ga", "N", "Ga", "N", "Ga", "N", "Ga", "N", "Ga", "N", "Ga", "N", "Ga", "N", "Ga", "N", "Ga", "N", "Ga", "N", "Ga", "N", "Ga", "N", "Ga", "N", "Ga", "N", "Ga", "Ga", "Ga", "Ga", "N", "N", "N", "N", "N", "N", "N", "N", "Ga", "Ga", "Ga", "Ga", "Ga", "Ga", "Ga", "Ga", "N", "N", "N", "N", "N", "N", "Ga", "N", "N", "Ga", "Ga", "Ga", "Cu", "Cu", "Cu", "Cu", "Te", "Te", "Te", "Te", "Cu", "Te", "Te", "Te", "Te", "Te", "Te", "Te", "Te", "Cu", "Cu", "Cu", "Cu", "Cu", "Cu", "Cu", "Cu", "Cu", "Cu", "Te", "Te", "Te", "Te", "Te"], "cartesian_positions_angstrom": [[0.767, 2.33, -15.471], [-4.681, 2.915, -14.322], [-9.723, 3.554, -14.167], [-4.637, 0.365, -12.913], [-1.582, 0.251, -12.89], [-7.774, 0.518, -12.69], [-11.33, 0.583, -12.653], [-8.28, 2.96, -12.018], [-10.85, 3.1, -11.953], [-4.704, 2.895, -11.885], [-1.61, 2.341, -11.665], [-7.982, 3.235, -10.094], [-11.157, 3.23, -10.064], [-7.968, 5.151, -10.086], [-4.779, 5.137, -9.973], [-1.59, 5.159, -10.128], [-11.164, 5.148, -10.002], [-1.595, 3.255, -10.032], [-4.78, 3.239, -10.051], [-9.554, 2.592, -9.2], [-6.401, 2.595, -9.227], [-12.753, 2.593, -9.202], [-9.556, 0.639, -9.204], [-6.375, 0.642, -9.209], [-0.015, 0.637, -9.203], [-3.178, 0.641, -9.216], [-3.176, 2.599, -9.181], [-9.562, 5.179, -7.34], [-6.382, 5.179, -7.335], [-9.566, 3.227, -7.348], [-12.76, 5.177, -7.34], [-6.381, 3.227, -7.365], [-12.748, 3.226, -7.347], [-3.177, 5.18, -7.336], [-3.19, 3.23, -7.336], [-11.161, 0.637, -6.446], [-7.971, 0.64, -6.442], [-4.78, 0.636, -6.446], [-1.592, 0.64, -6.44], [-11.158, 2.595, -6.429], [-7.971, 2.598, -6.435], [-4.789, 2.595, -6.437], [-1.589, 2.598, -6.429], [-4.782, -0.002, -4.594], [-4.785, 3.235, -4.602], [-1.593, 0.0, -4.591], [-1.594, 3.24, -4.595], [-11.16, -0.0, -4.595], [-11.16, 3.239, -4.595], [-7.971, 0.001, -4.593], [-7.97, 3.239, -4.599], [-6.377, 2.599, -3.682], [-6.377, 0.642, -3.682], [-3.188, 2.599, -3.682], [-3.188, 0.642, -3.682], [0.0, 2.599, -3.682], [0.0, 0.642, -3.682], [-9.565, 2.599, -3.682], [-9.565, 0.642, -3.682], [-3.188, 0.002, -1.841], [-3.188, 3.239, -1.841], [0.0, 0.002, -1.841], [0.0, 3.239, -1.841], [-9.565, 0.002, -1.841], [-9.565, 3.239, -1.841], [-6.377, 0.002, -1.841], [-6.377, 3.239, -1.841], [-4.783, 2.599, -0.92], [-4.783, 0.642, -0.92], [-1.594, 2.599, -0.92], [-1.594, 0.642, -0.92], [-11.16, 2.599, -0.92], [-11.16, 0.642, -0.92], [-7.971, 2.599, -0.92], [-7.971, 0.642, -0.92], [-1.594, 0.002, 0.92], [-1.594, 3.239, 0.92], [-11.16, 0.002, 0.92], [-11.16, 3.239, 0.92], [-7.971, 0.002, 0.92], [-7.971, 3.239, 0.92], [-4.783, 0.002, 0.92], [-4.783, 3.239, 0.92], [-3.188, 2.599, 1.841], [-3.188, 0.642, 1.841], [0.0, 2.599, 1.841], [0.0, 0.642, 1.841], [-9.565, 2.599, 1.841], [-9.565, 0.642, 1.841], [-6.377, 2.599, 1.841], [-6.377, 0.642, 1.841], [0.0, 0.002, 3.682], [0.0, 3.239, 3.682], [-9.565, 0.002, 3.682], [-9.565, 3.239, 3.682], [-6.377, 0.002, 3.682], [-6.377, 3.239, 3.682], [-3.188, 0.002, 3.682], [-3.188, 3.239, 3.682], [-1.596, 2.598, 4.591], [-1.593, 0.642, 4.601], [-11.159, 2.599, 4.589], [-11.16, 0.642, 4.605], [-7.969, 2.597, 4.59], [-7.974, 0.641, 4.6], [-4.782, 2.598, 4.589], [-4.783, 0.644, 4.594], [-11.155, 5.2, 6.44], [-7.977, 5.197, 6.433], [-1.587, 5.198, 6.435], [-4.785, 5.199, 6.425], [-1.599, 3.24, 6.443], [-11.161, 3.242, 6.441], [-7.968, 3.241, 6.438], [-4.782, 3.243, 6.436], [-3.186, 0.639, 7.335], [-9.565, 0.639, 7.375], [-12.747, 0.64, 7.366], [-6.383, 0.639, 7.338], [-9.561, 2.592, 7.325], [-0.004, 2.592, 7.324], [-3.199, 2.59, 7.336], [-6.369, 2.591, 7.334], [-3.202, 5.2, 9.179], [-9.557, 5.207, 9.238], [-12.738, 5.207, 9.222], [-6.372, 5.203, 9.184], [-9.56, 3.257, 9.189], [-0.009, 3.252, 9.204], [-3.203, 3.243, 9.212], [-6.364, 3.247, 9.193], [-1.599, 0.646, 10.058], [-4.782, 0.662, 10.033], [-11.146, 2.567, 10.002], [-11.151, 0.654, 10.119], [-7.954, 0.647, 10.105], [-7.961, 2.571, 10.008], [-1.608, 2.553, 9.996], [-4.793, 2.57, 10.119], [-1.694, 5.372, 11.876], [-4.824, 4.94, 11.672], [-7.766, 5.452, 11.979], [-11.12, 0.749, 12.071], [-11.53, 3.389, 12.554], [-7.907, 2.887, 12.684], [-1.987, 2.824, 12.868], [-4.866, 2.82, 12.878], [-9.629, 4.676, 13.683], [-11.128, 1.358, 14.608], [-7.34, 0.066, 14.51], [-1.769, 5.268, 14.318], [-8.666, 1.545, 17.612], [-6.281, 3.677, 17.766], [-1.148, 2.652, 17.396], [-11.316, 4.651, 17.442], [-3.75, 0.606, 17.519], [-10.17, 3.066, 19.139], [-7.534, 0.022, 19.445], [-2.385, 4.238, 19.066], [0.186, 1.077, 19.028], [-4.57, 2.399, 19.15], [-10.106, 0.514, 19.626], [-7.708, 2.634, 19.786], [-2.246, 1.671, 19.621], [0.076, 3.618, 19.572], [-4.818, 4.876, 19.741], [-11.415, 2.098, 21.278], [-9.015, 4.144, 21.391], [-3.492, 3.26, 21.358], [-1.09, 0.038, 21.236], [-6.094, 1.238, 21.318]]}, "structure_relaxed_in_r2scan": {"lattice_angstrom": [[0.0, 5.194, 0.0], [-12.754, 0.0, 0.0], [4.666, 2.887, 39.57]], "species": ["Te", "Te", "Te", "Te", "Te", "Te", "Te", "Cu", "Cu", "Cu", "Cu", "N", "N", "Ga", "Ga", "Ga", "Ga", "N", "N", "Ga", "Ga", "Ga", "N", "N", "N", "N", "Ga", "Ga", "Ga", "N", "Ga", "N", "N", "Ga", "N", "N", "N", "N", "N", "Ga", "Ga", "Ga", "Ga", "Ga", "N", "Ga", "N", "Ga", "N", "Ga", "N", "Ga", "N", "Ga", "N", "Ga", "N", "Ga", "N", "Ga", "N", "Ga", "N", "Ga", "N", "Ga", "N", "Ga", "N", "Ga", "N", "Ga", "N", "Ga", "N", "Ga", "N", "Ga", "N", "Ga", "N", "Ga", "N", "Ga", "N", "Ga", "N", "Ga", "N", "Ga", "N", "Ga", "N", "Ga", "N", "Ga", "N", "Ga", "N", "Ga", "N", "Ga", "N", "Ga", "N", "Ga", "N", "Ga", "Ga", "Ga", "Ga", "N", "N", "N", "N", "N", "N", "N", "N", "Ga", "Ga", "Ga", "Ga", "Ga", "Ga", "Ga", "Ga", "N", "N", "N", "N", "N", "N", "Ga", "N", "N", "Ga", "Ga", "Ga", "Cu", "Cu", "Cu", "Cu", "Te", "Te", "Te", "Te", "Cu", "Te", "Te", "Te", "Te", "Te", "Te", "Te", "Te", "Cu", "Cu", "Cu", "Cu", "Cu", "Cu", "Cu", "Cu", "Cu", "Cu", "Te", "Te", "Te", "Te", "Te"], "cartesian_positions_angstrom": [[1.132, 2.185, -15.621], [-5.05, 3.089, -14.303], [-9.721, 3.746, -14.146], [-4.696, 0.498, -12.842], [-1.756, 0.271, -12.961], [-7.8, 0.642, -12.616], [-11.455, 0.571, -12.658], [-8.228, 3.117, -12.053], [-10.818, 3.045, -11.968], [-4.808, 3.044, -11.871], [-1.631, 2.304, -11.658], [-7.98, 3.271, -10.077], [-11.149, 3.252, -10.062], [-7.974, 5.182, -10.066], [-4.786, 5.168, -9.982], [-1.601, 5.174, -10.152], [-11.166, 5.162, -10.027], [-1.59, 3.272, -10.037], [-4.782, 3.267, -9.998], [-9.555, 2.61, -9.206], [-6.409, 2.615, -9.211], [-12.744, 2.608, -9.212], [-9.569, 0.659, -9.191], [-6.378, 0.666, -9.183], [-0.022, 0.652, -9.211], [-3.176, 0.658, -9.208], [-3.172, 2.612, -9.18], [-9.567, 5.189, -7.344], [-6.38, 5.189, -7.333], [-9.564, 3.24, -7.34], [-12.762, 5.187, -7.356], [-6.383, 3.24, -7.343], [-12.748, 3.237, -7.346], [-3.18, 5.188, -7.344], [-3.187, 3.239, -7.327], [-11.166, 0.642, -6.443], [-7.973, 0.646, -6.434], [-4.778, 0.644, -6.44], [-1.594, 0.644, -6.437], [-11.158, 2.6, -6.437], [-7.974, 2.603, -6.433], [-4.788, 2.602, -6.436], [-1.587, 2.602, -6.434], [-4.782, -0.0, -4.597], [-4.784, 3.239, -4.592], [-1.593, -0.0, -4.596], [-1.593, 3.24, -4.592], [-11.161, -0.0, -4.601], [-11.159, 3.238, -4.593], [-7.972, -0.0, -4.595], [-7.971, 3.24, -4.591], [-6.377, 2.599, -3.682], [-6.377, 0.642, -3.682], [-3.188, 2.599, -3.682], [-3.188, 0.642, -3.682], [0.0, 2.599, -3.682], [0.0, 0.642, -3.682], [-9.565, 2.599, -3.682], [-9.565, 0.642, -3.682], [-3.188, 0.002, -1.841], [-3.188, 3.239, -1.841], [0.0, 0.002, -1.841], [0.0, 3.239, -1.841], [-9.565, 0.002, -1.841], [-9.565, 3.239, -1.841], [-6.377, 0.002, -1.841], [-6.377, 3.239, -1.841], [-4.783, 2.599, -0.92], [-4.783, 0.642, -0.92], [-1.594, 2.599, -0.92], [-1.594, 0.642, -0.92], [-11.16, 2.599, -0.92], [-11.16, 0.642, -0.92], [-7.971, 2.599, -0.92], [-7.971, 0.642, -0.92], [-1.594, 0.002, 0.92], [-1.594, 3.239, 0.92], [-11.16, 0.002, 0.92], [-11.16, 3.239, 0.92], [-7.971, 0.002, 0.92], [-7.971, 3.239, 0.92], [-4.783, 0.002, 0.92], [-4.783, 3.239, 0.92], [-3.188, 2.599, 1.841], [-3.188, 0.642, 1.841], [0.0, 2.599, 1.841], [0.0, 0.642, 1.841], [-9.565, 2.599, 1.841], [-9.565, 0.642, 1.841], [-6.377, 2.599, 1.841], [-6.377, 0.642, 1.841], [0.0, 0.002, 3.682], [0.0, 3.239, 3.682], [-9.565, 0.002, 3.682], [-9.565, 3.239, 3.682], [-6.377, 0.002, 3.682], [-6.377, 3.239, 3.682], [-3.188, 0.002, 3.682], [-3.188, 3.239, 3.682], [-1.594, 2.595, 4.591], [-1.593, 0.642, 4.597], [-11.159, 2.597, 4.595], [-11.158, 0.642, 4.598], [-7.971, 2.596, 4.595], [-7.972, 0.641, 4.6], [-4.783, 2.594, 4.593], [-4.782, 0.64, 4.593], [-11.152, 5.2, 6.438], [-7.968, 5.198, 6.443], [-1.592, 5.195, 6.437], [-4.781, 5.192, 6.429], [-1.595, 3.237, 6.433], [-11.153, 3.241, 6.44], [-7.968, 3.24, 6.438], [-4.784, 3.235, 6.437], [-3.19, 0.634, 7.341], [-9.563, 0.641, 7.361], [-12.747, 0.643, 7.341], [-6.368, 0.633, 7.346], [-9.558, 2.592, 7.343], [-0.0, 2.592, 7.331], [-3.189, 2.584, 7.335], [-6.376, 2.583, 7.342], [-3.216, 5.188, 9.199], [-9.558, 5.214, 9.231], [-12.733, 5.21, 9.2], [-6.341, 5.19, 9.205], [-9.549, 3.263, 9.199], [-0.005, 3.26, 9.186], [-3.199, 3.236, 9.188], [-6.367, 3.238, 9.194], [-1.588, 0.661, 9.982], [-4.778, 0.633, 10.11], [-11.154, 2.6, 10.022], [-11.155, 0.685, 10.078], [-7.945, 0.661, 10.027], [-7.958, 2.576, 10.059], [-1.603, 2.57, 10.028], [-4.783, 2.548, 10.064], [-1.809, 5.516, 11.823], [-4.628, 5.556, 12.118], [-7.668, 5.502, 11.875], [-11.217, 0.867, 12.022], [-11.365, 3.549, 12.576], [-7.899, 2.937, 12.816], [-1.811, 2.977, 12.807], [-4.792, 2.968, 12.692], [-9.465, 5.031, 13.617], [-11.273, 1.43, 14.546], [-7.026, 0.254, 14.284], [-2.832, 5.463, 14.039], [-8.871, 1.459, 17.837], [-6.527, 3.697, 17.967], [-1.326, 2.623, 17.546], [-11.481, 4.581, 17.62], [-3.979, 0.576, 17.735], [-10.359, 3.025, 19.329], [-7.739, -0.016, 19.712], [-2.554, 4.221, 19.219], [-0.02, 1.017, 19.152], [-4.688, 2.477, 19.22], [-10.314, 0.475, 19.829], [-7.924, 2.574, 20.003], [-2.427, 1.644, 19.798], [-0.13, 3.55, 19.73], [-5.079, 4.813, 19.973], [-11.66, 2.023, 21.444], [-9.248, 4.101, 21.592], [-3.684, 3.214, 21.524], [-1.263, -0.016, 21.402], [-6.271, 1.251, 21.53]]}}], "notes_on_the_results": {"notes": ["the learned potential has this contact's own cell up to 4% from r²SCAN's, so its choice of cells, and the strain energy that the interface energy rests on, are less sure"]}, "run_times": ["structure search with the learned potential PET-MAD (171 atoms): 612 s on 16 vCPUs (AMD EPYC).", "r²SCAN relaxation in our DFT code (171 atoms): 4,275 s on 16 vCPUs (Intel Xeon).", "r²SCAN single point in our DFT code (171 atoms): 1,477 s on 16 vCPUs (Intel Xeon)."]}